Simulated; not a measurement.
{"formula": "MnAl2Se3S", "space_group": "P1", "property": "magnetic ordering temperature, exchange couplings and magnons", "method": {"name": "r²SCAN fit to collinear orders' energies, with a classical Monte Carlo", "program": "The DFT code and UppASD 6.0.2", "known_error": "On insulators in our tests, it came within a quarter of the measured ordering temperature for 8 of 17, and was mostly too high."}, "notes": ["The couplings are from the energies of collinear orders, with the relaxed crystal held. 28 runs were made, in cells of up to 28 atoms. The k-meshes have 16 to 32 points.", "The magnons are from linear spin-wave theory without anisotropy.", "The Curie–Weiss temperature is much rougher than an ordering temperature, and can have the wrong sign where couplings compete.", "A coupling's neighbours are the number of such pairs that an atom of its first site has, on average.", "With the same couplings, quantum spins S would have mean-field and Curie–Weiss temperatures (S + 1)/S times as large as these classical ones.", "For Cr, Mn, Fe and Ni, r²SCAN's couplings are about 1.2 to 2.2 times too strong (judging by Alaei et al., arXiv:2504.15764). Classical spins order too low, which partly hides that in the temperature.", "The remaining notes are on the crystal's structure and ground state.", "r²SCAN can choose the wrong magnetic order, or give one to a crystal that really has none."], "caution": "Some of these results are doubtful; see the notes after them.", "structure": {"cell": {"a": 5.628, "b": 5.679, "c": 6.631, "alpha": 115.28, "beta": 114.29, "gamma": 90.54}, "sites": [["Mn", "1a", 0, 0, 0], ["Al", "1a", 0.2418, 0.7312, 0.4868], ["Al", "1a", 0.4846, 0.4861, 0.9951], ["Se", "1a", 0.1123, 0.5899, 0.7261], ["Se", "1a", 0.6003, 0.1188, 0.7272], ["Se", "1a", 0.8598, 0.8613, 0.2601], ["S", "1a", 0.3692, 0.389, 0.2463]], "relaxed_in": "r²SCAN", "starting_structure": "a calculated one from the Open Quantum Materials Database"}, "values": {"neel_temperature_K": 8.8, "mean_field_temperature_K": 13, "curie_weiss_temperature_K": -22, "model_keeps_the_order": true, "magnon_bandwidth_meV": 1.8, "fastest_magnon_speed_km_per_s": 1.4, "slowest_magnon_speed_km_per_s": 0.32, "mean_spins_with_what_they_induce_μB": {"Mn": 5.0}, "chief_couplings": [{"pair": "Mn–Mn", "distance_Å": 5.63, "neighbours": 2, "spins": "parallel", "J_meV": -0.28}, {"pair": "Mn–Mn", "distance_Å": 5.68, "neighbours": 2, "spins": "opposed", "J_meV": -0.31}, {"pair": "Mn–Mn", "distance_Å": 6.63, "neighbours": 4, "spins": "half opposed", "J_meV": -0.22}, {"pair": "Mn–Mn", "distance_Å": 6.67, "neighbours": 2, "spins": "parallel", "J_meV": -0.11}, {"pair": "Mn–Mn", "distance_Å": 6.7, "neighbours": 2, "spins": "opposed", "J_meV": -0.34}, {"pair": "Mn–Mn", "distance_Å": 7.96, "neighbours": 2, "spins": "opposed", "J_meV": -0.65}, {"pair": "Mn–Mn", "distance_Å": 8.03, "neighbours": 2, "spins": "opposed", "J_meV": -0.72}]}, "ground_state": {"method": "r²SCAN", "program": "dft", "energy_above_hull_meV_per_atom": 3, "magnetic_order": "antiferromagnetic"}, "notes_on_the_results": {"notes": ["They are fitted to E = −Σ J e·e over pairs of unit vectors, so a positive J favours parallel spins. There are 8 couplings, out to 8.0 Å, which take in those of longer bonds. The fit misses the energies by 0.06 meV per spin, where those energies span 4.6 meV per spin. So large a misfit could hide weak couplings that matter, so the results are rough.", "All of one atom's couplings add up to: Mn +3.30 meV. In such a sum each counts as positive where it favours this order. In the model, parallel spins lie 4.5 meV per spin above this order, with the structure held.", "In the model this order is stable against every small turn, so no spiral, canting or other order lies lower.", "The remaining notes are on the crystal's structure and ground state.", "Without a U, the gap in r²SCAN of a compound with moments on an open d shell can be several times too narrow."]}, "run_times": {"this_property": ["r²SCAN single point, 28 runs (spin-polarised): from 8 s (14 atoms, 32 k-points) to 27 s (28 atoms, 3×3×3 k-mesh) on 16 vCPUs (AMD EPYC), summing to 7.3 min.", "UppASD, classical Heisenberg Monte Carlo temperature scan with the model's ground state and spin waves (2 spins and 16 couplings per cell, supercells of some thousands of spins): 15 s on 16 vCPUs (Intel Xeon).", "Together these used 2.0 vCPU-hours."]}}